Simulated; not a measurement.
{"formula": "MnCrSbF6", "space_group": "C2/c", "property": "infrared spectrum", "method": {"name": "r²SCAN+U (U = 1.7 eV on Mn and 1 eV on Cr), from the harmonic vibrations at Γ and the Born charges, with those charges from Berry phases, and with the electronic permittivity in HSE06", "program": "dft", "known_error": "In our tests of r²SCAN on 200 measured infrared and Raman lines of 41 crystals, half of the frequencies were within 1.6% and nine in ten within 7%, soft ones worst, but no intensity was compared with a measurement; none of those tests was on a magnet."}, "notes": ["In our tests HSE06's electronic permittivity was 5% below the measured one in MnO, and 7 to 25% below PBEsol+U's in four oxides.", "By symmetry, the optical modes are 11Ag + 13Bg, seen in Raman spectra alone; and 13Au + 14Bu, seen in infrared spectra alone.", "Only a few kinds of bond are examined in naming a mode's motion, so it may also stretch others.", "The magnetic order has less symmetry than the atoms, and the modes are averaged over its domains, so any splitting that it causes is left out.", "The lines are at their harmonic, transverse frequencies. Stability away from Γ wasn't calculated. Intensities are areas, averaged over directions and for a mole of the formula as it's written. A relative one has the largest as 100, and is null where symmetry forbids the line. Brackets give the direction of the field that is absorbed. Only the main shares of the kinetic energy are given.", "The values leave out spin–orbit coupling.", "The remaining notes are on the crystal's structure and ground state.", "In our tests on five chlorides and bromides, the gap in r²SCAN with a U was up to 1.5 eV too narrow. We have tested no fluoride, whose gap may be several eV too narrow.", "r²SCAN+U can choose the wrong magnetic order, or give one to a crystal that really has none.", "With a U, an order of the d orbitals can distort a crystal far more than it really does."], "caution": "Some of these results are doubtful; see the notes after them.", "values": {"infrared_active_lines": 27, "strongest_line_cm-1": 352, "its_intensity_km_per_mol": 600, "total_intensity_km_per_mol": 2936, "highest_polar_longitudinal_frequency_cm-1": 551, "lines": [{"frequency_cm-1": 41, "symmetry": "Bg", "relative_intensity": null, "raman_active": true, "kinetic_energy": "F 52%, Mn 24%, Cr 24%"}, {"frequency_cm-1": 61, "symmetry": "Au (∥ b)", "relative_intensity": 0, "raman_active": false, "kinetic_energy": "Sb 89%"}, {"frequency_cm-1": 66, "symmetry": "Bu (⊥ b)", "relative_intensity": 1, "raman_active": false, "kinetic_energy": "F 45%, Sb 40%"}, {"frequency_cm-1": 72, "symmetry": "Bu (⊥ b)", "relative_intensity": 2, "raman_active": false, "kinetic_energy": "F 51%, Sb 30%"}, {"frequency_cm-1": 72, "symmetry": "Bg", "relative_intensity": null, "raman_active": true, "kinetic_energy": "F 77%"}, {"frequency_cm-1": 79, "symmetry": "Bg", "relative_intensity": null, "raman_active": true, "kinetic_energy": "F 66%, Cr 30%"}, {"frequency_cm-1": 79, "symmetry": "Au (∥ b)", "relative_intensity": 1, "raman_active": false, "kinetic_energy": "F 95%"}, {"frequency_cm-1": 80, "symmetry": "Ag", "relative_intensity": null, "raman_active": true, "kinetic_energy": "F 62%, Cr 19%, Mn 19%"}, {"frequency_cm-1": 87, "symmetry": "Bu (⊥ b)", "relative_intensity": 0, "raman_active": false, "kinetic_energy": "Sb 45%, F 27%, Cr 16%"}, {"frequency_cm-1": 95, "symmetry": "Ag", "relative_intensity": null, "raman_active": true, "kinetic_energy": "F 97%"}, {"frequency_cm-1": 101, "symmetry": "Bu (⊥ b)", "relative_intensity": 3, "raman_active": false, "kinetic_energy": "F 46%, Sb 39%"}, {"frequency_cm-1": 104, "symmetry": "Au (∥ b)", "relative_intensity": 6, "raman_active": false, "kinetic_energy": "F 62%, Sb 37%"}, {"frequency_cm-1": 122, "symmetry": "Bu (⊥ b)", "relative_intensity": 81, "raman_active": false, "kinetic_energy": "F 78%"}, {"frequency_cm-1": 131, "symmetry": "Au (∥ b)", "relative_intensity": 5, "raman_active": false, "kinetic_energy": "F 52%, Sb 44%"}, {"frequency_cm-1": 131, "symmetry": "Bg", "relative_intensity": null, "raman_active": true, "kinetic_energy": "F 49%, Mn 33%, Cr 18%"}, {"frequency_cm-1": 134, "symmetry": "Au (∥ b)", "relative_intensity": 0, "raman_active": false, "kinetic_energy": "F 81%"}, {"frequency_cm-1": 142, "symmetry": "Ag", "relative_intensity": null, "raman_active": true, "kinetic_energy": "F 92%"}, {"frequency_cm-1": 147, "symmetry": "Bu (⊥ b)", "relative_intensity": 1, "raman_active": false, "kinetic_energy": "F 56%, Cr 31%"}, {"frequency_cm-1": 153, "symmetry": "Bg", "relative_intensity": null, "raman_active": true, "kinetic_energy": "F 68%, Mn 23%"}, {"frequency_cm-1": 157, "symmetry": "Bu (⊥ b)", "relative_intensity": 5, "raman_active": false, "kinetic_energy": "F 60%, Mn 19%, Sb 18%"}, {"frequency_cm-1": 158, "symmetry": "Au (∥ b)", "relative_intensity": 45, "raman_active": false, "kinetic_energy": "Sb 56%, F 34%"}, {"frequency_cm-1": 163, "symmetry": "Ag", "relative_intensity": null, "raman_active": true, "kinetic_energy": "F 86%"}, {"frequency_cm-1": 171, "symmetry": "Bg", "relative_intensity": null, "raman_active": true, "kinetic_energy": "F 82%, Mn 17%"}, {"frequency_cm-1": 174, "symmetry": "Bg", "relative_intensity": null, "raman_active": true, "kinetic_energy": "F 57%, Cr 36%"}, {"frequency_cm-1": 184, "symmetry": "Au (∥ b)", "relative_intensity": 5, "raman_active": false, "kinetic_energy": "F 85%"}, {"frequency_cm-1": 186, "symmetry": "Bu (⊥ b)", "relative_intensity": 22, "raman_active": false, "kinetic_energy": "F 54%, Sb 29%"}, {"frequency_cm-1": 187, "symmetry": "Ag", "relative_intensity": null, "raman_active": true, "kinetic_energy": "F 98%"}, {"frequency_cm-1": 204, "symmetry": "Au (∥ b)", "relative_intensity": 14, "raman_active": false, "kinetic_energy": "F 87%"}, {"frequency_cm-1": 216, "symmetry": "Bu (⊥ b)", "relative_intensity": 50, "raman_active": false, "kinetic_energy": "F 61%, Mn 26%"}, {"frequency_cm-1": 220, "symmetry": "Bg", "relative_intensity": null, "raman_active": true, "kinetic_energy": "Mn 42%, F 36%, Cr 22%"}, {"frequency_cm-1": 230, "symmetry": "Ag", "relative_intensity": null, "raman_active": true, "kinetic_energy": "F 54%, Mn 38%"}, {"frequency_cm-1": 237, "symmetry": "Bu (⊥ b)", "relative_intensity": 17, "raman_active": false, "kinetic_energy": "F 65%, Mn 22%"}, {"frequency_cm-1": 244, "symmetry": "Bu (⊥ b)", "relative_intensity": 4, "raman_active": false, "kinetic_energy": "F 64%, Cr 20%"}, {"frequency_cm-1": 249, "symmetry": "Au (∥ b)", "relative_intensity": 9, "raman_active": false, "kinetic_energy": "Mn 37%, F 36%, Cr 16%"}, {"frequency_cm-1": 259, "symmetry": "Ag", "relative_intensity": null, "raman_active": true, "kinetic_energy": "F 73%, Cr 17%"}, {"frequency_cm-1": 276, "symmetry": "Bg", "relative_intensity": null, "raman_active": true, "kinetic_energy": "F 80%"}, {"frequency_cm-1": 301, "symmetry": "Bg", "relative_intensity": null, "raman_active": true, "kinetic_energy": "F 85%"}, {"frequency_cm-1": 319, "symmetry": "Bu (⊥ b)", "relative_intensity": 16, "raman_active": false, "kinetic_energy": "F 94%", "motion": "stretches Cr–F"}, {"frequency_cm-1": 328, "symmetry": "Bu (⊥ b)", "relative_intensity": 24, "raman_active": false, "kinetic_energy": "F 73%, Mn 27%"}, {"frequency_cm-1": 352, "symmetry": "Au (∥ b)", "relative_intensity": 100, "raman_active": false, "kinetic_energy": "F 77%"}, {"frequency_cm-1": 364, "symmetry": "Bg", "relative_intensity": null, "raman_active": true, "kinetic_energy": "F 95%"}, {"frequency_cm-1": 378, "symmetry": "Ag", "relative_intensity": null, "raman_active": true, "kinetic_energy": "F 77%"}, {"frequency_cm-1": 396, "symmetry": "Au (∥ b)", "relative_intensity": 1, "raman_active": false, "kinetic_energy": "F 87%"}, {"frequency_cm-1": 400, "symmetry": "Ag", "relative_intensity": null, "raman_active": true, "kinetic_energy": "F 94%"}, {"frequency_cm-1": 410, "symmetry": "Bg", "relative_intensity": null, "raman_active": true, "kinetic_energy": "F 89%"}, {"frequency_cm-1": 419, "symmetry": "Au (∥ b)", "relative_intensity": 1, "raman_active": false, "kinetic_energy": "F 88%"}, {"frequency_cm-1": 446, "symmetry": "Ag", "relative_intensity": null, "raman_active": true, "kinetic_energy": "F 97%"}, {"frequency_cm-1": 454, "symmetry": "Bu (⊥ b)", "relative_intensity": 45, "raman_active": false, "kinetic_energy": "F 61%, Cr 38%", "motion": "stretches Cr–F"}, {"frequency_cm-1": 484, "symmetry": "Au (∥ b)", "relative_intensity": 29, "raman_active": false, "kinetic_energy": "F 72%, Cr 28%", "motion": "stretches Cr–F"}, {"frequency_cm-1": 488, "symmetry": "Ag", "relative_intensity": null, "raman_active": true, "kinetic_energy": "F 70%, Cr 30%", "motion": "stretches Cr–F"}, {"frequency_cm-1": 501, "symmetry": "Bg", "relative_intensity": null, "raman_active": true, "kinetic_energy": "F 65%, Cr 31%", "motion": "stretches Cr–F"}]}, "structure": {"cell": {"a": 6.054, "b": 9.086, "c": 10.884, "beta": 101.6}, "sites": [["Mn", "4e", 0, 0.3408, 0.25], ["Cr", "4e", 0, 0.6807, 0.25], ["Sb", "4a", 0, 0, 0], ["F", "8f", 0.0865, 0.4794, 0.6512], ["F", "8f", 0.1024, 0.1837, 0.1323], ["F", "8f", 0.1389, 0.1649, 0.654]], "relaxed_in": "r²SCAN+U (U = 1.7 eV on Mn and 1 eV on Cr)", "starting_structure": "a calculated one from the Alexandria database"}, "ground_state": {"method": "r²SCAN+U", "program": "dft", "energy_above_hull_meV_per_atom": 306, "magnetic_order": "antiferromagnetic"}, "notes_on_the_results": {"notes": ["The second strongest line, at 122 cm⁻¹, is 81% as strong as the strongest, so a small error could make them change places.", "The Born charges, as means over directions and each element's atoms, are 2.48 for Mn, 2.18 for Cr, 3.03 for Sb and −1.28 for F. A line's dipole needn't follow from the mean Born charges, since their principal values run from 1.74 to 2.61 for Cr, from 1.32 to 4.12 for Sb and from −2.72 to −0.46 for F.", "The remaining notes are on the crystal's structure and ground state.", "The crystal's relaxation began in space group P-31c with 18 atoms in the primitive cell, and didn't keep that symmetry.", "Started from a learned potential's guess instead, DFT relaxes the crystal into another form, with space group C2/c and 16.65 Å³ per atom, which is 9 meV per atom lower.", "Another structure of this formula, one from Alexandria in space group C2/c too but with its atoms arranged differently, lies 9 meV per atom below the crystal."]}, "run_times": {"this_property": ["r²SCAN+U finite-difference Γ-point phonons with their ground state (36 atoms, 48 k-points, spin-polarised): 68 min on 16 vCPUs (Intel Xeon).", "r²SCAN+U single point with Berry-phase polarisation, 55 runs (36 atoms, 112 k-points, spin-polarised): 95 s to 12 min each on 16 vCPUs, summing to 4.4 h.", "HSE06 single point (36 atoms, 16 k-points, spin-polarised): 24 min on 16 vCPUs (Intel Xeon).", "HSE06 DFPT permittivity and Born charges with their ground state (36 atoms, 16 k-points, further k-points of its own for the field's response, spin-polarised): 42 min on 32 vCPUs (Intel Xeon).", "Together these used 116 vCPU-hours."]}}